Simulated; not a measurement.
{"formula": "SrCuCrSe3", "space_group": "P2_1/m", "property": "Bader charges", "method": {"name": "r²SCAN, with Bader's analysis of the density", "program": "our DFT code", "known_error": "In our tests on over 100 crystals, our DFT code's and VASP's mean charges of an element differed by 0.01 e in the median, and by about 0.3 e at most, in perchlorates, where our DFT code's match a calculation with all the electrons."}, "notes": ["Sites are numbered by element in the order of the structure's list, and are given only where an element's atoms differ by 0.05 e or more.", "A Bader charge is not an oxidation state: in a salt it's usually smaller, and in an alloy it also counts how the atoms share the space.", "Our own script averages the atoms' charges, and gives any maximum of the density on a bond between two like atoms of a non-metal or metalloid to those atoms.", "The remaining notes are on the crystal's structure and ground state.", "r²SCAN can choose the wrong magnetic order, or give one to a crystal that really has none."], "caution": "The crystal's structure or ground state is in some doubt; see the notes after the results.", "structure": {"cell": {"a": 7.891, "b": 3.911, "c": 8.827, "beta": 105.72}, "sites": [["Sr", "2e", 0.2026, 0.25, 0.2572], ["Cu", "2e", 0.0754, 0.25, 0.585], ["Cr", "2e", 0.6697, 0.25, 0.153], ["Se", "2e", 0.1193, 0.25, 0.8694], ["Se", "2e", 0.5474, 0.25, 0.8554], ["Se", "2e", 0.7501, 0.25, 0.4574]], "relaxed_in": "r²SCAN", "starting_structure": "a calculated one from the Open Quantum Materials Database"}, "values": {"mean_charges_e": {"Sr": 1.5, "Cu": 0.29, "Cr": 1.28, "Se": -1.03}, "charges_of_unlike_sites_e": {"Se1": -1.08, "Se2": -1.02, "Se3": -0.98}, "mean_basin_volumes_Å3": {"Sr": 19.0, "Cu": 13.0, "Cr": 11.0, "Se": 29.4}}, "ground_state": {"method": "r²SCAN", "program": "our DFT code", "energy_above_hull_meV_per_atom": 40, "magnetic_order": "antiferromagnetic"}, "notes_on_the_results": {"notes": ["The remaining notes are on the crystal's structure and ground state.", "Without a U, the gap in r²SCAN of a compound with moments on an open d shell can be several times too narrow."]}, "run_times": {"this_property": ["Our DFT code, r²SCAN single point with Bader charges (24 atoms, 80 k-points, spin-polarised): 62 s on 16 vCPUs (AMD EPYC)."]}}